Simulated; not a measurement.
{"formula": "RbPtSi", "space_group": "Cmce", "property": "relaxed structure and formation energy", "method": {"name": "r²SCAN", "program": "our DFT code", "known_error": "On alloys and other crystals with few anions or none in our tests, it missed measured formation enthalpies by 0.05 eV per atom and volumes by 1.5% on average. Its competing phases and elements may have used any of our builds. Put on one zero, their energies agreed within 0.13 meV per atom in nine of ten, but about one magnetic run in fifty ended in another state."}, "notes": ["A learned potential took the relaxation's first steps, and DFT finished it. No distortion of lower symmetry was looked for, except any that an order of spins or orbitals brings, so the crystal may be unstable against one.", "The values with spin–orbit coupling rest on a further run, with no atom moved. All the others leave it out. In our tests on six compounds, our DFT code and VASP differed by 0.01 eV per atom on average in the coupling's effect on the formation energy.", "The hull is built from a list of measured and predicted phases of these elements, in the same method. Most of those were relaxed by a learned potential and then loosely by DFT, which in a few left the potential's cell as it was.", "In our tests the cohesive energies of 22 transition metals missed by 0.4 eV per atom on average, and a compound carries its elements' errors in proportion.", "The states at the Fermi level are averaged over about 0.1 eV.", "The formation energy is relative to bcc Rb, fcc Pt and diamond Si.", "Our list of phases has no other structure of this formula, so none was compared."], "structure": {"cell": {"a": 11.442, "b": 7.806, "c": 7.806}, "sites": [["Rb", "8d", 0.1954, 0, 0], ["Pt", "8f", 0, 0.1279, 0.3721], ["Si", "8f", 0, 0.1675, 0.6674]], "relaxed_in": "r²SCAN", "before_relaxation": {"source": "a calculated one from the Alexandria database", "space_group": "Cmce", "cell": {"a": 11.443, "b": 7.882, "c": 7.883}, "sites": [["Rb", "8d", 0.1938, 0, 0], ["Pt", "8f", 0, 0.1281, 0.372], ["Si", "8f", 0, 0.1675, 0.6675]]}}, "values": {"formation_energy_eV_per_atom": -0.567, "energy_above_hull_meV_per_atom": 0, "cohesive_energy_eV_per_atom": 4.27, "band_gap_eV": 0.0, "states_at_fermi_level_per_eV_per_atom": 0.23, "unenhanced_sommerfeld_coefficient_mJ_per_K2_per_mol_of_atoms": 0.54, "density_g_per_cm3": 5.88, "volume_Å3_per_atom": 29.05, "magnetic_order": "none", "formation_energy_with_spin_orbit_eV_per_atom": -0.553, "band_gap_with_spin_orbit_eV": 0.0, "states_at_fermi_level_with_spin_orbit_per_eV_per_atom": 0.22, "dimensions_of_bonding": 3, "is_polar": false, "nearest_neighbours_Å": {"Pt–Si": 2.26, "Rb–Si": 3.67}, "neighbours": {"Rb": "6 Si (4 at 3.67 and 2 at 3.94 Å), 6 Pt (2 at 3.76 and 4 at 3.80 Å) and 4 Rb at 4.10 Å", "Pt": "3 Si (1 at 2.26 and 2 at 2.33 Å), 1 Pt at 2.82 Å and 6 Rb (2 at 3.76 and 4 at 3.80 Å)", "Si": "3 Pt (1 at 2.26 and 2 at 2.33 Å), 6 Rb (4 at 3.67 and 2 at 3.94 Å) and 1 Si at 3.70 Å"}, "lowest_mixture_of_other_formulas": [{"formula": "RbPt4Si4", "space_group": "I4", "share_of_atoms": 0.75, "formation_energy_eV_per_atom": -0.719, "structure_is_from": "the Materials Project"}, {"formula": "Rb", "share_of_atoms": 0.25}], "energy_above_that_mixture_meV_per_atom": -28}, "notes_on_the_results": {"notes": ["The relaxed crystal is itself among the listed phases, one from Alexandria.", "No lower state came from starting with parallel spins.", "It has no gap, as the valence and conduction bands overlap, by at least 0.38 eV.", "With spin–orbit coupling it has no gap, as the valence and conduction bands overlap by at least 0.23 eV. Without it there is none, as they overlap by at least 0.38 eV. The two overlaps come from different k-points, so a change in them needn't all be the coupling's."]}, "run_times": {"relaxation_and_ground_state": ["The learned potential PET-MAD, first guess at the structure, which DFT may not use (12 atoms): 16 s on 4 vCPUs (Intel Xeon).", "Our DFT code, r²SCAN single point (12 atoms, 36 k-points, spin-polarised): 3 s on one H100 GPU.", "Our DFT code, r²SCAN single point, 3 runs (12 atoms, 90 k-points, light settings): from 12 s to 24 s (spin-polarised) on 4 vCPUs (Intel Xeon 6975P-C), summing to 57 s.", "Our DFT code, r²SCAN single point (12 atoms, 300 k-points): 5 s on 16 vCPUs (AMD EPYC 9R45).", "Our DFT code, r²SCAN relaxation (12 atoms, 128 k-points, 5 steps): 8 s on 16 vCPUs (AMD EPYC).", "Our DFT code, r²SCAN single point with band energies, 2 runs (12 atoms, 128 k-points): 9 s (bands at 108 k-points) and 22 s (bands at 417 k-points) on 16 vCPUs.", "Our DFT code, r²SCAN single point with band energies, 2 runs (12 atoms, 128 k-points): 17 s (bands at 59 k-points) and 37 s (bands at 65 k-points) on 4 vCPUs.", "Our DFT code, r²SCAN single point with density of states (12 atoms, 64 k-points, 512-point k-mesh for the density of states): 28 s on 4 vCPUs (Intel Xeon 6975P-C).", "Our DFT code, r²SCAN+SOC single point with density of states (12 atoms, 64 k-points, 512-point k-mesh for the density of states): 4 s on one H100 GPU.", "Our DFT code, r²SCAN+SOC single point with band energies (12 atoms, 64 k-points, bands at 14 k-points): 50 s on 4 vCPUs (Intel Xeon 6975P-C).", "Together these used 25 vCPU-minutes and 7 s of an H100."]}}